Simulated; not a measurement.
{"formula": "MgGe2O5", "space_group": "P-1", "property": "point defect", "of": {"defect": "F on O's site", "site": ["O", "2i", 0.1215, 0.9542, 0.2504]}, "method": {"name": "r²SCAN supercell at one k-point, searched from several starting structures in PBEsol, corrected for its size, and set against HSE06's band edges", "program": "VASP 6.6.1, with our DFT code for the band edges and the permittivity, and pydefect 0.10.1 for the correction"}, "notes": ["The remaining notes are on the crystal's structure and ground state.", "The gap in r²SCAN is typically 20 to 30% too narrow, by our tests."], "caution": "Some of these results are doubtful; see the notes after them.", "values": {"host_band_gap_eV": 4.66, "stable_charges": [1, 0], "further_charges_may_be_stable": true, "transition_levels": [{"charges": "+1/0", "above_valence_band_eV": null, "below_conduction_band_eV": null}], "formation_energy_with_fermi_level_at_valence_band_top_eV": {"+1": -2.33, "0": null, "-1": 7.08}, "formation_energy_with_fermi_level_in_mid_gap_eV": 0.0, "growth_for_these_energies": {"favours_the_defect": "most", "chemical_potentials_from_elements_at_0_K_eV": {"F": -3.97, "O": -2.73}, "in_equilibrium_with": ["the phases into which the crystal would decompose, in its place", "elemental Ge", "solid GeO₂ from the Materials Project", "solid MgGeO₃ from the Materials Project", "solid MgF₂ from the Materials Project"]}, "unpaired_electrons": {"+1": 0, "0": 1}}, "structure": {"cell": {"a": 5.081, "b": 5.491, "c": 6.727, "alpha": 105.87, "beta": 97.64, "gamma": 111.55}, "sites": [["Mg", "2i", 0.3628, 0.7321, 0.2604], ["Ge", "1a", 0, 0, 0], ["Ge", "1b", 0, 0, 0.5], ["Ge", "2i", 0.3083, 0.678, 0.7593], ["O", "2i", 0.0087, 0.356, 0.1507], ["O", "2i", 0.1215, 0.9542, 0.2504], ["O", "2i", 0.2847, 0.8559, 0.5776], ["O", "2i", 0.3122, 0.359, 0.6218], ["O", "2i", 0.408, 0.1965, 0.0045]], "relaxed_in": "r²SCAN", "starting_structure": "a guess, made by putting other elements into another crystal's structure, and relaxing or resizing it with learned potentials"}, "ground_state": {"method": "r²SCAN", "program": "our DFT code", "energy_above_hull_meV_per_atom": 33, "magnetic_order": "none"}, "notes_on_the_results": {"notes": ["Charges from +1 to −1 were calculated, in a supercell of 80 atoms whose images lie 9.6 Å apart. There, at one mean-value k-point, away from Γ, VASP relaxed 13 defect structures with PBEsol, and then, with r²SCAN, the best at each charge that the defect held. A relaxation stops, often at its first step in the second functional, once it is predicted to gain under 4 meV more in the first or 8 meV in the second, and that gain is counted. One that runs out of steps may have up to 50 meV left. The size correction (after Kumagai and Oba) uses a static permittivity of 10.5 to 12.9 by axis. Of three sites it is on the one that is lowest at a charge of +1, by 0.17 and 0.28 eV in PBEsol. Its other charges were started only there, and on another site its levels may differ. Of the five sites that O has, only three were calculated.", "Aligned by the mean electrostatic potential, HSE06's valence-band top lies 0.89 eV below r²SCAN's, and its conduction-band bottom 0.30 eV above r²SCAN's, whose gap is 3.48 eV with the supercell's settings. Unless it is said below, a deep level stays put while those edges move, so its depth changes by that edge's shift.", "It isn't known whether the defect can turn negative.", "At a charge of +1, it has 2 Ge at 1.97 to 2.04 Å and 1 Mg at 2.06 Å, where O had 2 Ge at 1.84 Å and 1 Mg at 2.03 Å. At a charge of 0 the defect has the localised electron. 38% of its orbital is on one Ge, with 32% in all on four O nearby. The Ge's 5 bonds to O, of 1.80 to 1.93 Å, lengthen by between 0.04 and 0.13 Å, and its bond to F, of 2.04 Å, lengthens by 0.25 Å.", "At a charge of −1 it or the atoms near it can rearrange, but the best such structure that was found misses being stable by 0.41 eV where it comes nearest: it has 2 Ge at 1.88 to 2.29 Å and 1 Mg at 2.00 Å, where O had 2 Ge at 1.84 Å and 1 Mg at 2.03 Å.", "These energies put the crystal 33 meV per atom above its competing phases of other formulas, so it is taken as level with them, which narrows the chemical potentials' range or fixes them.", "The following capture's numbers are only for information, and aren't settled, since the energy of one of its two charges isn't. At a charge of 0 the defect can capture a hole from the valence-band top, which frees 4.34 eV. The atoms then move, by 2.1 amu^½ Å in mass-weighted distance, and give 1.41 eV to phonons, so the emission peaks at 2.94 eV. Of that relaxation, 0.37 eV is the correction for the cell's size, mostly for the ions' polarisation beyond it. The motion and its forces are only those within the cell. By the forces that set off that motion, the phonons' mean energy is 72 meV, and so the Huang–Rhys factor is 20. That makes the band 0.75 eV wide at half its height in the cold, and 0.80 eV at 300 K. The two states' parabolas cross 1.5 eV up, which is the classical barrier to capture without light. Any error in HSE06's gap passes into these energies.", "At a charge of −1 the extra electrons spread widely from each of the search's usual starting structures that settled in PBEsol, whose conduction band lies too low. So four distorted starting structures were relaxed again at a k-point where that band lies 0.70 eV higher. The lowest structure that kept those electrons localised was relaxed in r²SCAN at the usual k-point, and kept them there too.", "At a charge of 0 the electron is loosely trapped. In our tests such ones came out up to 1.1 eV deeper than in HSE06, so that charge's energy and levels aren't settled.", "These numbers aren't settled, and are only for information. With the Fermi level at the valence-band top, the formation energy came out at 2.02 eV at a charge of 0. A localised carrier's energy is from an orbital of the distorted cell without it, and moves with its band edge from r²SCAN to HSE06. Counted from the valence-band top, the runs put the level (+1/0) at 4.34 eV.", "F₂ and O₂ are taken as no richer than at 1000 K and 1 bar, and all else is at 0 K. With the Fermi level less than 2.33 eV above the valence-band top its energy is below zero, so it would form until it had pushed the Fermi level back.", "Only the nearest neighbours are listed, so longer bonds may be left out. HSE06 often makes so wide a gap too narrow, by a few tenths of an eV or, in the widest, by over 2 eV, so levels may lie further from one edge or both than is given, and one just inside the true gap may be missed. The edges' error also passes into the formation energies of charged states, and of those with a shallow or localised carrier.", "The remaining notes are on the crystal's structure and ground state.", "Learned potentials relaxed some other structures of this formula and put them higher, and DFT didn't calculate them, so one may still be lower."], "on_the_method": {"known_error": "Twenty donors' levels were 0.15 eV from measured ones on average, but the seven deeper than 0.1 eV were 0.4 off and the worst 1.4; formation energies were 0.5 eV off for Schottky and Frenkel pairs, nearly all in halides, and a like calculation of neutral oxygen vacancies was 0.8 eV off."}}, "run_times": {"this_property": ["Our DFT code, r²SCAN single point (16 atoms, 60 k-points): 7 s on 4 vCPUs (AMD EPYC).", "Our DFT code, HSE06 single point with band energies (16 atoms, 48 k-points, bands at 1 k-point): 63 s on 16 vCPUs (AMD EPYC).", "Our DFT code, r²SCAN single point with band energies (16 atoms, 120 k-points, bands at 4 k-points): 7 s on 16 vCPUs (AMD EPYC).", "Our DFT code, r²SCAN DFPT Γ-point phonons, permittivity and Born charges with their ground state (16 atoms, 60 k-points, further k-points of its own for the field's response): 37 s on 16 vCPUs (AMD EPYC).", "pydefect, finite-size charge corrections, 17 runs: 2 to 4 s each on 4 vCPUs (AMD EPYC), summing to 42 s.", "Its runs, timed or not, include those on the perfect crystal, and any on an element, but not those behind its hull of competing phases."]}}